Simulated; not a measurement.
{"formula": "SrSn3S4", "space_group": "Pm", "property": "Bader charges", "method": {"name": "r²SCAN+rVV10, with Bader's analysis of the density", "program": "our DFT code", "known_error": "In our tests on over 100 crystals, our DFT code's and VASP's mean charges of an element differed by 0.01 e in the median, and by about 0.3 e at most, in perchlorates, where our DFT code's match a calculation with all the electrons."}, "notes": ["Sites are numbered by element in the order of the structure's list, and are given only where an element's atoms differ by 0.05 e or more.", "A Bader charge is not an oxidation state: in a salt it's usually smaller, and in an alloy it also counts how the atoms share the space.", "Our own script averages the atoms' charges, and gives any maximum of the density on a bond between two like atoms of a non-metal or metalloid to those atoms.", "The values leave out spin–orbit coupling."], "caution": "The crystal's structure or ground state is in some doubt; see the notes after the results.", "values": {"mean_charges_e": {"Sr": 1.53, "Sn": 0.99, "S": -1.12}, "charges_of_unlike_sites_e": {"Sn1": 1.04, "Sn2": 1.0, "Sn3": 0.93, "S1": -1.08, "S2": -1.09, "S3": -1.31, "S4": -1.01}, "mean_basin_volumes_Å3": {"Sr": 18.7, "Sn": 22.9, "S": 28.0}}, "structure": {"cell": {"a": 4.332, "b": 4.044, "c": 11.374, "beta": 92.04}, "sites": [["Sr", "1a", 0, 0, 0], ["Sn", "1a", 0.2075, 0, 0.5103], ["Sn", "1b", 0.5227, 0.5, 0.7302], ["Sn", "1b", 0.7185, 0.5, 0.2417], ["S", "1a", 0.3308, 0, 0.2518], ["S", "1a", 0.9171, 0, 0.7372], ["S", "1b", 0.4901, 0.5, 0.956], ["S", "1b", 0.8238, 0.5, 0.4628]], "relaxed_in": "r²SCAN+rVV10", "starting_structure": "a calculated one from the Open Quantum Materials Database"}, "ground_state": {"method": "r²SCAN+rVV10", "program": "our DFT code", "energy_above_hull_meV_per_atom": 32, "magnetic_order": "none"}, "notes_on_the_results": {"notes": ["The remaining notes are on the crystal's structure and ground state.", "At its size, the gap in r²SCAN+rVV10 is typically 20 to 40% too narrow, by our tests, and can be under half the real one."]}, "run_times": {"this_property": ["Our DFT code, r²SCAN+rVV10 single point with Bader charges (8 atoms, 196 k-points): 31 s on 4 vCPUs (AMD EPYC)."]}}